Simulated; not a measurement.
{"material": "amorphous Ge₀.₇Si₀.₃O₂ on monolayer WS₂", "family": "amorphous insulators on monolayer channels", "design": {"channel": "WS2", "host": "Ge", "guest": "Si", "share": 0.3, "nitrogen": 0}, "what": "one periodic stack of amorphous Ge₀.₇Si₀.₃O₂ and monolayer WS₂, with two interfaces", "formula": "W12Ge30H8O90S24Si13", "method": "A stack is periodic, with one perfect trigonal prismatic sheet of 12 formula units between the two faces of a film of the insulator. The film was melted and quenched alone by the learned potential PET-MAD, with every mass set to 25 u, and four hydrogens on each face, which extra anions balance (two H₂O in an oxide). Restraints kept it within 21 Å, the anions apart, and each hydrogen on an anion near its face. That potential, with D3's dispersion, laid the sheet on the film and set the stack's height. Then r²SCAN+rVV10 relaxed its atoms for up to about eight steps at Γ, and r²SCAN at one other k-point lined up the sheet and the film's middle by the potentials at their atoms. The insulator's edges are medians over 6 cells of the glass alone, which PET-MAD quenched and r²SCAN relaxed. They are from PBE0 with 1/ε∞ of exact exchange, in one snapshot of PET-MAD's zero-point and 300 K vibrations. The sheet is cut from the 2H crystal, as r²SCAN+rVV10 relaxes that. Its edges are the free sheet's in HSE06, each moved as spin–orbit coupling moves r²SCAN's. The code is our DFT code, but for the crystal, the spin–orbit shifts and the glass's ε∞, which are VASP's.", "check_against_measurements": {"summary": "This method failed its check, against 20 barriers for holes by photoemission on MoS₂ and WS₂ of one or more layers. A change of insulator was 1.31 eV off (root mean square), where 0.5 was allowed and predicting no change gives 1.28. The values were 1.0 eV off, and the worst, one each of TiO₂ and ZnO, 2.5 eV. Three changes of channel on silica were 0.95 eV off, against 0.57. Six conduction edges by internal photoemission were from 0.4 eV too low to 1.4 eV too high. These figures are from before hydrogen was tethered to the anions in the melt. The channel's gap, which the barrier for electrons subtracts, is unchecked, as are the density, the permittivity and the bonds.", "properties": {}}, "caveats": ["The barriers rest on the dipoles of the film's faces, which the potential and the assumed amount of hydrogen set, and the standard errors leave that out. The potential feels no long-range field, and nothing keeps a film unpolarised. So a stack's barriers are for the film's middle, between faces whose own can differ by 2 eV. An insulator that is grown on a sheet may meet it quite differently, and its screening of the sheet's gap isn't included.", "A stack has a gap if r²SCAN gives it over 0.3 eV at its one k-point. The others are averaged in, and the mean is unsound if they are the majority.", "By our own rule, a cell is partly crystallised if its cations' strongest Bragg peak is over half a perfect crystal's. Glassy ones have 0.15 to 0.4 of it, and some lie between.", "The hybrid's gaps of these glasses can miss those of real films by about 2 eV either way. Silica's is 9.9 eV against a measured 8.9 (Afanas'ev and Stesmans, 2000).", "The quick quench leaves defects in some films, such as molecules of water, or silicon with under four anions."], "this_stack": {"electron_barrier_ev": 1.895, "hole_barrier_ev": 3.457, "r2scan_gap_at_one_k_point_ev": 0.041}, "mean_of_all_stacks": {"electron_barrier_ev": 1.052, "hole_barrier_ev": 4.305, "percent_with_a_gap": 81.25}, "partly_crystallised": false, "strongest_bragg_peak_of_the_cations": 0.228, "closest_pair_across_without_hydrogen": {"atoms": "S–Ge", "angstrom": 2.86}, "hydrogens_on_no_anion": 0, "oxygens_with_two_or_more_hydrogens": 1, "silicons_with_under_four_anions": 0, "quench_ps": 14.1, "structure_from_learned_potential": {"lattice_angstrom": [[10.97, 0.0, 0.0], [-5.485, 9.5, 0.0], [0.0, 0.0, 28.389]], "sites_fractional": [["W", 0.1609, 0.6657, 0.0517], ["S", 0.8261, 0.3313, 0.9964], ["S", 0.8278, 0.3323, 0.107], ["W", 0.327, 0.9986, 0.0518], ["S", 0.9943, 0.6639, 0.9967], ["S", 0.9937, 0.6664, 0.1065], ["W", 0.1599, 0.165, 0.051], ["S", 0.8273, 0.8319, 0.9954], ["S", 0.8253, 0.8319, 0.1046], ["W", 0.3274, 0.499, 0.0513], ["S", 0.994, 0.1659, 0.9957], ["S", 0.9921, 0.1651, 0.105], ["W", 0.4935, 0.8314, 0.0519], ["S", 0.1614, 0.4999, 0.9964], ["S", 0.1611, 0.499, 0.1063], ["W", 0.4936, 0.3313, 0.0516], ["S", 0.1609, 0.9983, 0.9962], ["S", 0.1584, 0.9981, 0.1059], ["W", 0.6599, 0.6646, 0.0503], ["S", 0.3273, 0.332, 0.9964], ["S", 0.326, 0.3317, 0.1062], ["W", 0.8264, 0.9986, 0.0505], ["S", 0.4927, 0.6658, 0.996], ["S", 0.4953, 0.6649, 0.1058], ["W", 0.6605, 0.1654, 0.0518], ["S", 0.3282, 0.8328, 0.9972], ["S", 0.3272, 0.8319, 0.1069], ["W", 0.8269, 0.4978, 0.0516], ["S", 0.4937, 0.1646, 0.9969], ["S", 0.494, 0.1654, 0.1068], ["W", 0.9933, 0.8314, 0.0508], ["S", 0.6602, 0.4969, 0.9961], ["S", 0.6606, 0.5001, 0.1062], ["W", 0.9934, 0.3326, 0.051], ["S", 0.6586, 0.9978, 0.9967], ["S", 0.6612, 0.9982, 0.1064], ["O", 0.078, 0.656, 0.5139], ["O", 0.9606, 0.2874, 0.7284], ["O", 0.9288, 0.1163, 0.3829], ["O", 0.663, 0.6409, 0.4155], ["O", 0.1016, 0.3237, 0.6397], ["O", 0.6694, 0.8277, 0.6923], ["Ge", 0.7583, 0.196, 0.5933], ["Ge", 0.3534, 0.5975, 0.7725], ["O", 0.6731, 0.2911, 0.6036], ["O", 0.2155, 0.4265, 0.7638], ["Ge", 0.4508, 0.1373, 0.4765], ["O", 0.0781, 0.8256, 0.5758], ["O", 0.2249, 0.729, 0.8983], ["O", 0.4789, 0.9258, 0.6563], ["Ge", 0.7706, 0.4633, 0.6251], ["O", 0.1589, 0.0774, 0.6075], ["O", 0.1365, 0.321, 0.4573], ["O", 0.2714, 0.8609, 0.8201], ["O", 0.1348, 0.5847, 0.4319], ["O", 0.4186, 0.9717, 0.496], ["O", 0.3114, 0.6423, 0.8259], ["O", 0.4332, 0.1436, 0.4164], ["O", 0.9114, 0.8852, 0.753], ["O", 0.9608, 0.2584, 0.2544], ["O", 0.2525, 0.8566, 0.4081], ["O", 0.9065, 0.4225, 0.4765], ["Ge", 0.4645, 0.9583, 0.5532], ["O", 0.8407, 0.1531, 0.4877], ["Si", 0.5894, 0.2735, 0.7958], ["Ge", 0.5385, 0.4717, 0.3798], ["O", 0.6495, 0.1319, 0.9044], ["O", 0.7138, 0.3234, 0.8357], ["O", 0.9086, 0.8426, 0.3782], ["O", 0.6461, 0.8515, 0.3487], ["O", 0.4085, 0.7186, 0.1972], ["O", 0.7072, 0.5489, 0.7348], ["O", 0.7345, 0.2149, 0.4046], ["Ge", 0.2784, 0.1931, 0.3326], ["O", 0.1439, 0.6378, 0.6048], ["O", 0.9261, 0.6518, 0.4395], ["O", 0.947, 0.8434, 0.1942], ["Ge", 0.3017, 0.639, 0.5924], ["Si", 0.3242, 0.9948, 0.7855], ["O", 0.3864, 0.9747, 0.7373], ["Si", 0.9543, 0.6438, 0.2864], ["O", 0.0972, 0.7678, 0.2614], ["Si", 0.011, 0.5834, 0.4627], ["O", 0.193, 0.1575, 0.3875], ["Si", 0.3316, 0.7806, 0.8536], ["O", 0.1766, 0.4928, 0.2799], ["O", 0.9937, 0.0167, 0.4632], ["O", 0.2172, 0.3991, 0.3601], ["Ge", 0.2431, 0.3254, 0.4113], ["O", 0.5125, 0.5977, 0.7736], ["O", 0.1845, 0.2004, 0.284], ["O", 0.7918, 0.1485, 0.6488], ["O", 0.9644, 0.6559, 0.3427], ["O", 0.5361, 0.8799, 0.2702], ["O", 0.9945, 0.939, 0.8397], ["Ge", 0.9565, 0.2127, 0.6741], ["O", 0.296, 0.6875, 0.3444], ["Ge", 0.8978, 0.4343, 0.8244], ["O", 0.6287, 0.247, 0.4919], ["O", 0.7137, 0.8928, 0.437], ["Ge", 0.0238, 0.1413, 0.2564], ["Si", 0.7923, 0.4617, 0.731], ["O", 0.6462, 0.042, 0.5641], ["O", 0.0528, 0.1566, 0.7839], ["O", 0.4948, 0.8724, 0.8676], ["Ge", 0.8368, 0.1962, 0.3612], ["O", 0.2407, 0.4816, 0.5615], ["Ge", 0.3186, 0.5488, 0.3227], ["O", 0.8934, 0.9707, 0.2715], ["Ge", 0.8273, 0.8091, 0.2414], ["Ge", 0.7757, 0.2562, 0.4634], ["O", 0.3915, 0.3129, 0.5987], ["O", 0.4104, 0.6465, 0.6393], ["O", 0.0764, 0.1283, 0.1975], ["O", 0.5165, 0.37, 0.792], ["O", 0.4925, 0.9703, 0.3554], ["Si", 0.0454, 0.6665, 0.5679], ["O", 0.0703, 0.191, 0.5446], ["Si", 0.0088, 0.4041, 0.2856], ["Si", 0.542, 0.4813, 0.75], ["O", 0.7307, 0.1039, 0.3136], ["Si", 0.056, 0.3033, 0.7744], ["O", 0.6761, 0.2985, 0.7463], ["O", 0.6348, 0.4928, 0.6403], ["O", 0.9826, 0.336, 0.819], ["O", 0.1954, 0.8984, 0.6699], ["O", 0.3829, 0.7222, 0.7294], ["O", 0.971, 0.0642, 0.6828], ["Si", 0.0383, 0.0024, 0.7864], ["O", 0.9556, 0.3601, 0.3396], ["O", 0.2994, 0.046, 0.3258], ["Ge", 0.0084, 0.1696, 0.4859], ["O", 0.8815, 0.5672, 0.5819], ["O", 0.8209, 0.6653, 0.2691], ["O", 0.443, 0.3441, 0.3329], ["Ge", 0.3781, 0.0011, 0.6769], ["O", 0.9349, 0.493, 0.2671], ["O", 0.4192, 0.3943, 0.429], ["Ge", 0.8809, 0.9566, 0.4131], ["O", 0.6606, 0.7653, 0.2198], ["Si", 0.5964, 0.9477, 0.3215], ["Ge", 0.0867, 0.3305, 0.5782], ["O", 0.9563, 0.5427, 0.8725], ["O", 0.4524, 0.1838, 0.6747], ["O", 0.4637, 0.1218, 0.8114], ["O", 0.3858, 0.0345, 0.5899], ["Ge", 0.3129, 0.1439, 0.5729], ["O", 0.4765, 0.591, 0.3614], ["O", 0.9158, 0.5225, 0.7709], ["O", 0.3368, 0.171, 0.5122], ["Ge", 0.8505, 0.8886, 0.6958], ["Ge", 0.4939, 0.7847, 0.6801], ["O", 0.9227, 0.3231, 0.5709], ["O", 0.8558, 0.4709, 0.679], ["O", 0.1942, 0.0236, 0.7773], ["O", 0.4356, 0.4086, 0.7053], ["O", 0.7045, 0.4874, 0.3669], ["Ge", 0.0559, 0.7216, 0.8946], ["Ge", 0.584, 0.7493, 0.4021], ["O", 0.406, 0.781, 0.557], ["O", 0.4416, 0.6011, 0.2746], ["Ge", 0.2841, 0.7148, 0.4041], ["Ge", 0.0805, 0.9052, 0.6286], ["Ge", 0.844, 0.6575, 0.3865], ["O", 0.4345, 0.7339, 0.4323], ["Ge", 0.3638, 0.0038, 0.3751], ["Ge", 0.4717, 0.3431, 0.6536], ["O", 0.9094, 0.8119, 0.6534], ["Si", 0.5114, 0.7393, 0.2427], ["H", 0.1771, 0.188, 0.1962], ["H", 0.313, 0.6809, 0.2083], ["H", 0.0028, 0.9454, 0.1895], ["H", 0.0798, 0.8033, 0.2325], ["H", 0.6711, 0.2047, 0.8806], ["H", 0.8949, 0.8824, 0.8448], ["H", 0.7386, 0.1402, 0.9122], ["H", 0.5392, 0.9677, 0.8808]]}, "structure_after_r2scan": {"lattice_angstrom": [[10.97, 0.0, 0.0], [-5.485, 9.5, 0.0], [0.0, 0.0, 28.389]], "sites_fractional": [["W", 0.1822, 0.6577, 0.0465], ["S", 0.8458, 0.3225, 0.9906], ["S", 0.8478, 0.3237, 0.1012], ["W", 0.3472, 0.9902, 0.0467], ["S", 0.0149, 0.6556, 0.9916], ["S", 0.0134, 0.657, 0.1012], ["W", 0.1803, 0.1567, 0.0456], ["S", 0.8472, 0.8228, 0.9898], ["S", 0.8461, 0.8231, 0.0999], ["W", 0.347, 0.4902, 0.0462], ["S", 0.0138, 0.1572, 0.99], ["S", 0.0128, 0.1572, 0.0998], ["W", 0.5139, 0.8227, 0.0471], ["S", 0.1816, 0.4915, 0.9908], ["S", 0.1799, 0.4895, 0.1013], ["W", 0.5135, 0.3228, 0.0463], ["S", 0.1816, 0.9901, 0.9908], ["S", 0.179, 0.9896, 0.1012], ["W", 0.6803, 0.6563, 0.0454], ["S", 0.3476, 0.3239, 0.9909], ["S", 0.3462, 0.3224, 0.1013], ["W", 0.8468, 0.9899, 0.0452], ["S", 0.5128, 0.657, 0.9909], ["S", 0.5149, 0.6555, 0.1014], ["W", 0.6807, 0.1567, 0.0463], ["S", 0.3498, 0.825, 0.9921], ["S", 0.3474, 0.8237, 0.1023], ["W", 0.8463, 0.4892, 0.046], ["S", 0.5135, 0.1562, 0.9913], ["S", 0.5143, 0.1571, 0.1017], ["W", 0.0135, 0.823, 0.0455], ["S", 0.6795, 0.4886, 0.9906], ["S", 0.6805, 0.4905, 0.1011], ["W", 0.0136, 0.3238, 0.0453], ["S", 0.6786, 0.9885, 0.9916], ["S", 0.6822, 0.9904, 0.1016], ["O", 0.079, 0.6533, 0.5171], ["O", 0.9481, 0.2852, 0.7307], ["O", 0.9163, 0.1155, 0.3855], ["O", 0.6896, 0.6771, 0.4238], ["O", 0.0935, 0.3309, 0.6419], ["O", 0.6653, 0.8306, 0.694], ["Ge", 0.7515, 0.2009, 0.5943], ["Ge", 0.3424, 0.5996, 0.7712], ["O", 0.6678, 0.2986, 0.6012], ["O", 0.2061, 0.4273, 0.7633], ["Ge", 0.4441, 0.141, 0.4778], ["O", 0.0808, 0.83, 0.5774], ["O", 0.2258, 0.7391, 0.8982], ["O", 0.4762, 0.9322, 0.6571], ["Ge", 0.7641, 0.468, 0.6251], ["O", 0.1531, 0.0801, 0.6082], ["O", 0.1236, 0.3246, 0.4582], ["O", 0.268, 0.87, 0.8207], ["O", 0.1349, 0.5856, 0.4343], ["O", 0.4185, 0.977, 0.4958], ["O", 0.2946, 0.643, 0.8237], ["O", 0.4236, 0.1469, 0.4173], ["O", 0.9107, 0.8944, 0.7533], ["O", 0.9508, 0.2587, 0.2555], ["O", 0.2483, 0.8578, 0.4108], ["O", 0.9043, 0.4217, 0.4768], ["Ge", 0.4602, 0.9629, 0.5542], ["O", 0.8276, 0.1467, 0.4863], ["Si", 0.5854, 0.2853, 0.7978], ["Ge", 0.5128, 0.4494, 0.3791], ["O", 0.6669, 0.1152, 0.9002], ["O", 0.7124, 0.3437, 0.8373], ["O", 0.9211, 0.8518, 0.3795], ["O", 0.644, 0.862, 0.3529], ["O", 0.405, 0.7087, 0.1991], ["O", 0.7011, 0.555, 0.7346], ["O", 0.7249, 0.2177, 0.4056], ["Ge", 0.2602, 0.1844, 0.3333], ["O", 0.1402, 0.6387, 0.608], ["O", 0.9308, 0.6597, 0.4446], ["O", 0.9414, 0.8352, 0.1999], ["Ge", 0.2988, 0.6431, 0.5937], ["Si", 0.3235, 0.0066, 0.7874], ["O", 0.3886, 0.9879, 0.7394], ["Si", 0.9404, 0.6384, 0.2915], ["O", 0.0878, 0.7646, 0.2707], ["Si", 0.0118, 0.5842, 0.4662], ["O", 0.1794, 0.1576, 0.3888], ["Si", 0.3267, 0.7845, 0.8521], ["O", 0.1638, 0.4987, 0.2812], ["O", 0.9967, 0.0257, 0.4656], ["O", 0.2204, 0.4022, 0.3604], ["Ge", 0.2293, 0.3244, 0.4132], ["O", 0.5037, 0.604, 0.7726], ["O", 0.1736, 0.2033, 0.2851], ["O", 0.7832, 0.1575, 0.6504], ["O", 0.9446, 0.637, 0.3482], ["O", 0.5273, 0.8745, 0.2727], ["O", 0.9893, 0.9379, 0.8403], ["Ge", 0.9475, 0.2169, 0.6757], ["O", 0.3012, 0.6931, 0.3482], ["Ge", 0.8949, 0.4477, 0.8246], ["O", 0.6225, 0.2537, 0.4923], ["O", 0.7208, 0.8737, 0.4418], ["Ge", 0.0112, 0.139, 0.2573], ["Si", 0.7861, 0.4672, 0.7311], ["O", 0.6418, 0.0461, 0.5646], ["O", 0.0441, 0.1607, 0.7876], ["O", 0.4924, 0.8672, 0.8623], ["Ge", 0.8258, 0.1956, 0.3626], ["O", 0.2363, 0.485, 0.5627], ["Ge", 0.3035, 0.5496, 0.3226], ["O", 0.8831, 0.97, 0.275], ["Ge", 0.8214, 0.8075, 0.2453], ["Ge", 0.7677, 0.2581, 0.4648], ["O", 0.3834, 0.3175, 0.5992], ["O", 0.4125, 0.6542, 0.639], ["O", 0.0575, 0.1209, 0.1987], ["O", 0.5108, 0.3799, 0.7928], ["O", 0.4846, 0.9756, 0.3558], ["Si", 0.0443, 0.6695, 0.5707], ["O", 0.0643, 0.1957, 0.5465], ["Si", 0.9961, 0.402, 0.287], ["Si", 0.5356, 0.4882, 0.7498], ["O", 0.7222, 0.1056, 0.3144], ["Si", 0.047, 0.3066, 0.7763], ["O", 0.6705, 0.3056, 0.7481], ["O", 0.6288, 0.4982, 0.6398], ["O", 0.9769, 0.3457, 0.8204], ["O", 0.1948, 0.9055, 0.6717], ["O", 0.3729, 0.7248, 0.7281], ["O", 0.9623, 0.0675, 0.6805], ["Si", 0.0352, 0.0087, 0.788], ["O", 0.9518, 0.3573, 0.3416], ["O", 0.2785, 0.0358, 0.3283], ["Ge", 0.9996, 0.1738, 0.4889], ["O", 0.8791, 0.5745, 0.5831], ["O", 0.8099, 0.6646, 0.2758], ["O", 0.4338, 0.3284, 0.3332], ["Ge", 0.3774, 0.0084, 0.679], ["O", 0.918, 0.4884, 0.2707], ["O", 0.4068, 0.3934, 0.4306], ["Ge", 0.8923, 0.9641, 0.4145], ["O", 0.654, 0.7591, 0.2241], ["Si", 0.5879, 0.9496, 0.3228], ["Ge", 0.0814, 0.3363, 0.5804], ["O", 0.9591, 0.5638, 0.8706], ["O", 0.4526, 0.1908, 0.6741], ["O", 0.4612, 0.1336, 0.8141], ["O", 0.3834, 0.0413, 0.59], ["Ge", 0.3077, 0.1485, 0.574], ["O", 0.4867, 0.5925, 0.3643], ["O", 0.9129, 0.5303, 0.7699], ["O", 0.3295, 0.174, 0.5128], ["Ge", 0.8472, 0.893, 0.6963], ["Ge", 0.4913, 0.7909, 0.6807], ["O", 0.9163, 0.325, 0.5706], ["O", 0.847, 0.4718, 0.6789], ["O", 0.1934, 0.0357, 0.7789], ["O", 0.4291, 0.413, 0.7053], ["O", 0.6889, 0.4962, 0.3825], ["Ge", 0.0601, 0.7388, 0.8948], ["Ge", 0.5777, 0.748, 0.4017], ["O", 0.3969, 0.7843, 0.5567], ["O", 0.4334, 0.5972, 0.2788], ["Ge", 0.2831, 0.7187, 0.4077], ["Ge", 0.0789, 0.9089, 0.6302], ["Ge", 0.8493, 0.6675, 0.3927], ["O", 0.4376, 0.7409, 0.4343], ["Ge", 0.355, 0.005, 0.3771], ["Ge", 0.4665, 0.3484, 0.6537], ["O", 0.9083, 0.8153, 0.655], ["Si", 0.5048, 0.734, 0.2452], ["H", 0.1583, 0.1788, 0.1951], ["H", 0.3067, 0.6584, 0.2076], ["H", 0.9926, 0.9354, 0.1916], ["H", 0.0806, 0.8005, 0.2405], ["H", 0.6612, 0.1882, 0.8826], ["H", 0.8902, 0.8724, 0.8435], ["H", 0.7599, 0.1311, 0.8937], ["H", 0.5462, 0.9609, 0.8766]]}, "definitions": "The barrier for holes is the channel's valence edge less the insulator's, and that for electrons is the insulator's conduction edge less the channel's. By our own rule, the glass's valence edge passes over one filled level for every 20 anions, which in oxides usually puts it 0.2 to 0.7 eV under the highest, and with nitrogen can put it further. Its conduction edge passes over up to as many empty levels that are spread over fewer than ten atoms.", "run_times": ["r²SCAN and HSE06 on the channel in our DFT code, 2 runs (3 to 12 atoms): 22 to 28 s each on 16 vCPUs (AMD EPYC, Intel Xeon).", "melt, quench and vibrations of the glass with PET-MAD, 6 runs (111 atoms): 1,515 to 1,641 s each on 4 vCPUs (AMD EPYC).", "r²SCAN relaxation of the glass in our DFT code, 6 runs (111 atoms): 100 to 684 s each on 16 vCPUs (AMD EPYC).", "levels of the glass in our DFT code, once with HSE06 and twice with dielectric-dependent PBE0, 6 runs (111 atoms): 326 to 715 s each on 16 vCPUs (AMD EPYC, Intel Xeon).", "melt and quench of the film with PET-MAD, 16 runs (141 atoms): 900 to 4,262 s each on 4 vCPUs (AMD EPYC, Intel Xeon).", "relaxation of the sheet on the film with PET-MAD and D3, 16 runs (177 atoms): 357 to 1,102 s each on 4 vCPUs (AMD EPYC, Intel Xeon).", "r²SCAN+rVV10 relaxation of the stack in our DFT code, 16 runs (177 atoms): 71 to 198 s each on 16 vCPUs (AMD EPYC, Intel Xeon)."]}